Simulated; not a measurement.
{"formula": "Sr2DyBiO6", "space_group": "R-3", "property": "band gap", "method": {"name": "HSE06, without phonons or spin–orbit coupling, but for the values that name the coupling", "program": "our DFT code", "known_error": "In our tests on six semiconductors with 4f electrons in the core, HSE06's gap was narrower than the measured one, mostly an edge of absorption, by 0.35 eV on average and by up to 0.6."}, "notes": ["Real 4f levels can lie within the gap, and absorb light below it.", "Coordinates of k are in the reciprocal axes of the conventional cell.", "The remaining notes are on the crystal's structure and ground state.", "Dy is calculated as trivalent, with its 4f electrons held in the core, so their moment and levels are left out. Its PAW file is pslibrary's, regenerated with an added f projector that was set by agreement with VASP.", "The ground state's values with spin–orbit coupling are our DFT code's without it, plus the changes that VASP finds in r²SCAN, since our DFT code can't add it with our PAW files that hold 4f electrons in the core."], "caution": "The crystal's structure or ground state is in some doubt; see the notes after the results.", "structure": {"cell": {"a": 5.992, "c": 14.423}, "sites": [["Sr", "6c", 0, 0, 0.2564], ["Dy", "3a", 0, 0, 0], ["Bi", "3b", 0, 0, 0.5], ["O", "18f", 0.0161, 0.4261, 0.25]], "relaxed_in": "r²SCAN", "starting_structure": "a calculated one from the Open Quantum Materials Database"}, "values": {"band_gap_eV": 3.88, "gap_type": "indirect", "valence_top_at": "zone-boundary point k = (0.5, 0, 0.5)", "conduction_bottom_at": "Γ", "least_direct_gap_eV": 4.03, "least_direct_gap_at": "zone-boundary point k = (0, 0.5, 1)", "band_gap_with_spin_orbit_eV": 3.89, "least_direct_gap_with_spin_orbit_eV": 4.05}, "ground_state": {"method": "r²SCAN", "program": "our DFT code", "energy_above_hull_meV_per_atom": 16, "band_gap_eV": 2.89, "band_gap_with_spin_orbit_eV": 2.9, "magnetic_order_without_4f_moments": "none"}, "notes_on_the_results": {"notes": ["The gap with spin–orbit coupling is HSE06's, plus the 0.01 eV that the coupling adds to the gap in VASP's r²SCAN on this structure. That is only an estimate. The least direct gap with it is estimated in the same way. The coupling can't be added in our DFT code, since our PAW files with 4f electrons in the core are only scalar-relativistic.", "The remaining notes are on the crystal's structure and ground state.", "The crystal lies 16 meV per atom above another structure of this formula, one from the Materials Project in space group P2_1/c."]}, "run_times": {"this_property": ["Our DFT code, HSE06 single point with band energies (10 atoms, 4×4×4 k-mesh, bands at 1 k-point): 24 s on 16 vCPUs (Intel Xeon)."]}}